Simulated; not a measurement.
{"formula": "YMnF5", "space_group": "C2/c", "property": "phonon spectrum", "method": {"name": "harmonic phonons by finite displacements in r²SCAN+U", "program": "The DFT code for the forces and phonopy 4.13 for the interpolation, with our own scripts for the force constants and sums", "known_error": "In our tests of r²SCAN on magnetic insulators, mostly with a U, the highest optical frequency at Γ, without any longitudinal shift, was typically 1% from the measured one and at worst 35% (17 crystals), and the entropy, which lacks the spins' part, up to 22% too low (4)."}, "notes": ["The force constants are from frozen waves at 6 distinct wavevectors, on a superlattice that is at least 11 Å across.", "The LO–TO splitting is from Born charges and ε∞ found by perturbation theory with PBEsol+U, on the crystal as relaxed in PBEsol+U, with a U of 3.9 eV on Mn, so the longitudinal modes and the highest frequency are less sure than the rest.", "The optical frequencies at Γ are without the shift of the longitudinal modes.", "The sums over the modes are given whether or not the crystal survives to each temperature, and leave out anharmonicity, thermal expansion and the spins' part.", "An instability between the calculated wavevectors could be missed, as could a weak one to a uniform strain.", "The Debye temperature is that of a Debye spectrum with the same mean frequency, and can lie far from the usual one, which rests on the sound waves.", "The dispersion's lines are in the reciprocal axes of the conventional cell, and run from Γ up to the wave that doubles the primitive cell. A point with * is interpolated, which is least sure for the lowest branches, and can make a real mode imaginary. At ζ = 0 the longitudinal modes have their shift for that direction.", "Wavevectors q are in the reciprocal axes of the conventional cell.", "The remaining notes are on the crystal's structure and ground state.", "In our tests on five chlorides and bromides, the gap in r²SCAN with a U was up to 1.5 eV too narrow. We have tested no fluoride, whose gap may be several eV too narrow.", "r²SCAN+U can choose the wrong magnetic order, or give one to a crystal that really has none."], "values": {"has_imaginary_modes": false, "highest_frequency_cm-1": 607, "optical_frequencies_at_gamma_cm-1": [47, 58, 82, 88, 91, 99, 113, 122, 126, 153, 155, 163, 176, 177, 183, 184, 190, 201, 211, 218, 222, 230, 255, 262, 267, 281, 296, 331, 340, 351, 353, 389, 410, 411, 458, 464, 524, 528, 530], "highest_longitudinal_frequency_at_gamma_cm-1": 607, "frequencies_at_zone_boundary_cm-1": {"q = (1/2, 1/2, 0)": [33, 62, 74, 78, 84, 86, 102, 108, 115, 121, 124, 130, 135, 142, 146, 152, 154, 164, 169, 185, 206, 219, 226, 235, 248, 252, 268, 280, 282, 304, 314, 356, 374, 383, 390, 404, 452, 461, 467, 529, 544, 549], "q = (1, 0, 0)": [38, 42, 62, 65, 84, 90, 95, 108, 117, 119, 125, 127, 147, 150, 160, 167, 171, 174, 178, 188, 191, 198, 214, 225, 227, 256, 262, 268, 304, 329, 341, 341, 352, 371, 414, 415, 431, 459, 465, 523, 529, 549], "q = (0, 0, 1/2)": [60, 60, 70, 70, 72, 72, 86, 86, 111, 111, 119, 119, 150, 150, 162, 162, 177, 177, 201, 201, 205, 205, 237, 237, 251, 251, 266, 266, 273, 273, 340, 340, 378, 378, 401, 401, 433, 433, 525, 525, 536, 536], "q = (1/2, 1/2, 1/2)": [62, 73, 78, 84, 84, 92, 98, 102, 109, 116, 120, 123, 127, 132, 150, 156, 176, 180, 187, 195, 200, 205, 226, 228, 235, 247, 273, 284, 284, 288, 343, 348, 371, 390, 396, 399, 432, 444, 496, 522, 532, 552], "q = (1, 0, 1/2)": [78, 78, 87, 87, 96, 96, 108, 108, 112, 112, 127, 127, 145, 145, 152, 152, 159, 159, 178, 178, 192, 192, 223, 223, 261, 261, 272, 272, 297, 297, 334, 334, 382, 382, 393, 393, 443, 443, 496, 496, 552, 552]}, "dispersion_cm-1": {"(ζ, 0, 0)": {"ζ = 0": [0, 0, 0, 47, 58, 82, 88, 91, 99, 113, 122, 126, 155, 156, 163, 176, 177, 184, 186, 190, 209, 218, 222, 230, 236, 255, 262, 267, 281, 296, 331, 340, 351, 353, 389, 410, 411, 460, 524, 528, 530, 607], "ζ = 1/2*": [31, 33, 47, 70, 82, 85, 92, 106, 110, 112, 122, 126, 132, 145, 159, 161, 176, 178, 185, 200, 206, 211, 215, 224, 255, 262, 267, 271, 285, 301, 330, 341, 354, 363, 398, 398, 460, 463, 465, 510, 544, 587], "ζ = 1": [38, 42, 62, 65, 84, 90, 95, 108, 117, 119, 125, 127, 147, 150, 160, 167, 171, 174, 178, 188, 191, 198, 214, 225, 227, 256, 262, 268, 304, 329, 341, 341, 352, 371, 414, 415, 431, 459, 465, 523, 529, 549]}, "(0, ζ, 0)": {"ζ = 0": [0, 0, 0, 47, 58, 82, 88, 93, 99, 122, 126, 142, 153, 155, 163, 176, 183, 184, 185, 195, 201, 211, 222, 226, 230, 259, 262, 267, 281, 298, 331, 351, 353, 389, 409, 411, 458, 464, 471, 528, 530, 531], "ζ = 1/2*": [55, 60, 70, 79, 86, 89, 99, 106, 110, 111, 120, 130, 132, 142, 146, 159, 175, 181, 183, 189, 198, 208, 210, 216, 232, 237, 268, 286, 298, 314, 317, 353, 374, 392, 403, 407, 459, 462, 470, 518, 520, 548], "ζ = 1": [38, 42, 62, 65, 84, 90, 95, 108, 117, 119, 125, 127, 147, 150, 160, 167, 171, 174, 178, 188, 191, 198, 214, 225, 227, 256, 262, 268, 304, 329, 341, 341, 352, 371, 414, 415, 431, 459, 465, 523, 529, 549]}, "(0, 0, ζ)": {"ζ = 0": [0, 0, 0, 47, 58, 82, 89, 91, 111, 113, 126, 136, 155, 156, 163, 176, 177, 184, 185, 190, 202, 218, 222, 230, 243, 255, 262, 267, 281, 296, 340, 351, 353, 389, 392, 410, 411, 462, 524, 528, 530, 530], "ζ = 1/4*": [36, 45, 49, 62, 66, 79, 80, 93, 107, 115, 122, 138, 139, 144, 162, 171, 178, 182, 199, 201, 207, 215, 218, 228, 246, 256, 266, 270, 274, 284, 338, 347, 364, 386, 395, 406, 418, 452, 524, 527, 533, 534], "ζ = 1/2": [60, 60, 70, 70, 72, 72, 86, 86, 111, 111, 119, 119, 150, 150, 162, 162, 177, 177, 201, 201, 205, 205, 237, 237, 251, 251, 266, 266, 273, 273, 340, 340, 378, 378, 401, 401, 433, 433, 525, 525, 536, 536]}}, "density_of_states": {"bin_width_cm-1": 40, "percent_of_modes": [1, 9, 15, 12, 11, 10, 9, 5, 5, 7, 4, 4, 3, 6, 0, 0]}, "mean_frequency_cm-1": 241, "mean_frequency_by_element_cm-1": {"Y": 196, "Mn": 210, "F": 256}, "debye_temperature_of_the_mean_frequency_K": 462, "widest_gap_cm-1": 0, "zero_point_energy_meV_per_atom": 44.8, "vibrational_free_energy_meV_per_atom": {"50 K": 44, "100 K": 41, "200 K": 27, "298 K": 2, "600 K": -112, "1000 K": -322}, "vibrational_entropy_J_per_K_mol_atoms": {"50 K": 2.6, "100 K": 8.6, "200 K": 19.5, "298 K": 27.7, "600 K": 43.9, "1000 K": 56.3}, "isochoric_heat_capacity_J_per_K_mol_atoms": {"50 K": 5.4, "100 K": 12.1, "200 K": 19.0, "298 K": 21.8, "600 K": 24.1, "1000 K": 24.6}, "isochoric_specific_heat_at_298_K_J_per_g_K": 0.638, "mean_on_site_force_constant_N_per_m": {"Y": 268, "Mn": 178, "F": 99}, "rms_displacement_along_one_axis_at_298_K_Å": {"Y": 0.082, "Mn": 0.09, "F": 0.147}, "rms_displacement_along_one_axis_at_0_K_Å": {"Y": 0.037, "Mn": 0.044, "F": 0.073}, "rms_displacement_by_axis_at_298_K_Å": {"Y": {"a": 0.078, "b": 0.085, "c": 0.085}, "Mn": {"a": 0.085, "b": 0.094, "c": 0.092}, "F": {"a": 0.147, "b": 0.143, "c": 0.151}}}, "structure": {"cell": {"a": 9.132, "b": 6.852, "c": 7.591, "beta": 113.96}, "sites": [["Y", "4e", 0, 0.4493, 0.25], ["Mn", "4a", 0, 0, 0], ["F", "4e", 0, 0.1238, 0.25], ["F", "8f", 0.009, 0.3187, 0.963], ["F", "8f", 0.245, 0.0287, 0.6288]], "relaxed_in": "r²SCAN+U (U = 1.7 eV on Mn)", "starting_structure": "a calculated one from the Alexandria database"}, "ground_state": {"method": "r²SCAN+U", "program": "dft", "energy_above_hull_meV_per_atom": 70, "magnetic_order": "antiferromagnetic"}, "notes_on_the_results": {"notes": ["The zone's boundary is listed only where a wave doubles the cell. The softest mode there has 100% of its kinetic energy on F. F moves furthest.", "The spectrum has no gap wider than 6 cm⁻¹.", "The forces are those of its calculated antiferromagnetic order at 0 K."]}, "run_times": {"this_property": ["r²SCAN+U single point, 108 runs (spin-polarised): from 8 s (14 atoms, 4×4×4 k-mesh) to 31 s (28 atoms, 32 k-points) on 16 vCPUs (AMD EPYC), summing to 37 min.", "PBEsol+U single point (14 atoms, 48 k-points, spin-polarised): 11 s on 4 vCPUs (AMD EPYC).", "PBEsol+U single point (14 atoms, 192 k-points, spin-polarised): 14 s on 16 vCPUs (AMD EPYC).", "PBEsol+U relaxation (14 atoms, 48 k-points, spin-polarised, 5 steps): 11 s on 16 vCPUs (AMD EPYC).", "PBEsol+U single point with band energies, 2 runs (14 atoms, 192 k-points, spin-polarised): 15 s (bands at 36 k-points) and 21 s (bands at 169 k-points) on 16 vCPUs (AMD EPYC).", "PBEsol+U DFPT permittivity and Born charges with their ground state (14 atoms, 48 k-points, further k-points of its own for the field's response, spin-polarised): 36 s on 16 vCPUs (AMD EPYC).", "phonopy, phonon spectrum and thermal properties from given force constants (14 atoms): 4 s on 4 vCPUs (AMD EPYC).", "phonopy, phonon density of states from given force constants (14 atoms): 2 s on 4 vCPUs (AMD EPYC).", "phonopy, phonon dispersion from given force constants (14 atoms): 2 s on 4 vCPUs (AMD EPYC).", "Together these used 10 vCPU-hours."]}}